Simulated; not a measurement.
{"formula": "Mn2TaSe6", "space_group": "C2/m", "property": "magnetic moments under pressure", "method": {"name": "r²SCAN+rVV10, from cells of slightly less and more volume with the shape and atoms relaxed, at 0 K", "program": "dft", "known_error": "In our tests of r²SCAN on three strongly magnetic metals, the net moment's fall with pressure was within 12% of the measured one in two of them, but three times too small in YFe₂, and in 29 crystals whose d ln m/d ln V was 1 or more, another meta-GGA found no magnetic order in half, and typically differed by a factor of two in the rest."}, "notes": ["Its molecules, chains or layers are only weakly bound to one another, so the modulus, and any slope per GPa, is rough.", "The values leave out spin–orbit coupling.", "The remaining notes are on the crystal's structure and ground state.", "Without a U, r²SCAN+rVV10 can turn an insulating sulfide or selenide with moments into a metal, as r²SCAN did GaV₄S₈ in our tests, though most such metals had no gap in HSE06 either.", "r²SCAN+rVV10 can give a metal moments that are too large, or that the real one lacks, and can choose the wrong order."], "structure": {"cell": {"a": 13.435, "b": 3.567, "c": 8.583, "beta": 106.46}, "sites": [["Mn", "4i", 0.3328, 0, 0.6665], ["Ta", "2a", 0, 0, 0], ["Se", "4i", 0.0288, 0, 0.3069], ["Se", "4i", 0.3029, 0, 0.3679], ["Se", "4i", 0.3567, 0, 0.9718]], "relaxed_in": "r²SCAN+rVV10", "starting_structure": "a calculated one, made by putting other elements into a structure from the Materials Project or the Crystallography Open Database and relaxing it with the learned potential PET-OMat"}, "values": {"log_moment_slope_with_log_volume": 0.21, "hydrostatic_bulk_modulus_GPa": 32.1}, "ground_state": {"method": "r²SCAN+rVV10", "program": "dft", "energy_above_hull_meV_per_atom": 25, "magnetic_order": "ferromagnetic"}, "notes_on_the_results": {"notes": ["With 2% less and more volume (steps of 0.02 in ln V), and the shape and atoms relaxed, in the same magnetic order, the pressure changes by +0.71 and −0.58 GPa, which is a bulk modulus of 32.1 GPa. Each 1% of volume changes a by 0.59%, b by 0.14% and c by 0.43%, and the angles too.", "The integral of the spin density's size, which is 0.97 μB per atom, changes by −0.42% when squeezed and by +0.44% when stretched, so d ln m/d ln V is 0.21. The net moment changes by −0.003 and +0.004 μB per formula unit."]}, "run_times": {"this_property": ["r²SCAN+rVV10 relaxation in a fixed cell, 7 runs (9 atoms, 480 k-points, spin-polarised): from 29 s (4 steps) to 2.0 min (5 steps) on 16 vCPUs, summing to 8.3 min."]}}